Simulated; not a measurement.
{"formula": "SrInAlF6", "space_group": "P312", "property": "band gap under pressure", "method": {"name": "r²SCAN, from cells of slightly less and more volume with the shape and atoms relaxed, at 0 K", "program": "dft", "known_error": "In our tests of r²SCAN on nine mostly stiff crystals without moments, the gap's dE/d ln V was on average 1.0 eV from the measured one and its dE/dP 7 meV per GPa, though a soft crystal's error per GPa can be many times that."}, "notes": ["The remaining notes are on the crystal's structure and ground state.", "The gap of a halide in r²SCAN is typically 25 to 35% too narrow, by our tests."], "caution": "Some of these results are doubtful; see the notes after them.", "values": {"gap_slope_with_pressure_meV_per_GPa": -152, "gap_slope_with_log_volume_eV": 3.44, "least_direct_gap_slope_with_log_volume_eV": 3.2, "hydrostatic_bulk_modulus_GPa": 22.6}, "structure": {"cell": {"a": 5.836, "c": 5.395}, "sites": [["Sr", "1a", 0, 0, 0], ["In", "1d", "1/3", "2/3", 0.5], ["Al", "1e", "2/3", "1/3", 0], ["F", "6l", 0.4063, 0.0798, 0.8085]], "relaxed_in": "r²SCAN", "starting_structure": "a calculated one from the Alexandria database"}, "ground_state": {"method": "r²SCAN", "program": "dft", "energy_above_hull_meV_per_atom": 128, "band_gap_eV": 4.33, "magnetic_order": "none"}, "notes_on_the_results": {"notes": ["With 2% less and more volume (steps of 0.02 in ln V), and the shape and atoms relaxed, the pressure changes by +0.47 and −0.43 GPa, which is a bulk modulus of 22.6 GPa. Each 1% of volume changes a by 0.04% and c by 0.93%.", "The r²SCAN gap changes by −69 meV when squeezed and by +68 meV when stretched, so dE/d ln V is 3.44 eV and dE/dP is −151.9 meV per GPa.", "The least direct gap changes by −64 meV when squeezed and by +64 meV when stretched, so its dE/d ln V is 3.20 eV and its dE/dP is −141.3 meV per GPa.", "In this method a strain lowers the structure's energy, so it is mechanically unstable, and these results are for it with its symmetry kept."]}, "run_times": {"this_property": ["r²SCAN relaxation in a fixed cell, 5 runs (9 atoms, 7×7×7 k-mesh): from 6 s (1 step) to 16 s (4 steps) on 16 vCPUs (Intel Xeon), summing to 56 s.", "r²SCAN single point with band energies, 3 runs (9 atoms, 80 k-points, bands at 41 k-points): 13 to 15 s each on 4 vCPUs (Intel Xeon), summing to 42 s.", "Together these used 18 vCPU-minutes."]}}